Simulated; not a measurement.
{"formula": "Mg5Ag6Zn", "space_group": "Immm", "property": "Bader charges", "method": {"name": "r²SCAN, with Bader's analysis of the density", "program": "our DFT code", "known_error": "In our tests on over 100 crystals, our DFT code's and VASP's mean charges of an element differed by 0.01 e in the median, and by about 0.3 e at most, in perchlorates, where our DFT code's match a calculation with all the electrons."}, "notes": ["Sites are numbered by element in the order of the structure's list, and are given only where an element's atoms differ by 0.05 e or more.", "A Bader charge is not an oxidation state: in a salt it's usually smaller, and in an alloy it also counts how the atoms share the space.", "Our own script averages the atoms' charges, and gives any maximum of the density on a bond between two like atoms of a non-metal or metalloid to those atoms.", "Electrons between the atoms, as in an electride, count as an atom's unless the density has a maximum there."], "values": {"mean_charges_e": {"Mg": 1.56, "Ag": -1.32, "Zn": 0.15}, "charges_of_unlike_sites_e": {"Ag1": -1.12, "Ag2": -1.42}, "mean_basin_volumes_Å3": {"Mg": 6.2, "Ag": 27.5, "Zn": 14.9}}, "structure": {"cell": {"a": 4.618, "b": 6.578, "c": 13.872}, "sites": [["Mg", "2a", 0, 0, 0], ["Mg", "4i", 0, 0, 0.3276], ["Mg", "4j", 0.5, 0, 0.1657], ["Ag", "4h", 0, 0.2352, 0.5], ["Ag", "8l", 0, 0.2581, 0.1608], ["Zn", "2d", 0.5, 0, 0.5]], "relaxed_in": "r²SCAN", "starting_structure": "a calculated one from the Alexandria database"}, "ground_state": {"method": "r²SCAN", "program": "our DFT code", "energy_above_hull_meV_per_atom": 5, "magnetic_order": "none"}, "run_times": {"this_property": ["Our DFT code, r²SCAN single point with Bader charges (12 atoms, 432 k-points): 11 s on 16 vCPUs (AMD EPYC)."]}}